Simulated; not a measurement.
{"formula": "V2S3", "space_group": "P-1", "property": "lattice thermal conductivity", "of": {"temperature_K": 300}, "method": {"name": "the phonons' Boltzmann equation with three-phonon, four-phonon and isotope scattering but none by electrons or spins, and wave-like tunnelling between branches, on forces from r²SCAN", "program": "The DFT code, phono3py 4.13 and FourPhonon 1.3, with our own scripts for the force constants", "known_error": "In our test on six metals, against the lattice's part in published calculations that have the electrons' scattering, three came within 15% and three were about 2 to 4 times too high, and four carbides and nitrides that we checked for their high values were 4 to 9 times too high."}, "notes": ["The conductivity is a mean over directions, for the perfect lattice as it is at 0 K, whether or not that survives to this temperature.", "The force constants were fitted to the forces in 70 randomly displaced supercells, without the long-range forces of Born charges, which need a gap.", "The forces are those of the antiferromagnetic state that was calculated, at 0 K. Heat that the spins carry is left out, and so is their scattering of phonons. That scattering would lower the lattice's part, above all where the spins are disordered.", "In r²SCAN the crystal has no gap, or one of under 0.1 eV. Heat that electrons carry, which is most of a good metal's, is left out, and so is their scattering of phonons. In our test, InAs, InSb and black phosphorus, whose calculated gaps are under 0.1 eV, came within 13% of their measured conductivities. Cu, TiC and θ-TaN came within 15% of the lattice's part in published calculations that have that scattering, but W was 4 times as high. Al was about 2 to 3.5 times as high as published even without it. TiN, HfN, TaC and NbC, which were checked for their high values, were 4 to 9 times as high as published lattice parts.", "The strongest bonds set the cubic forces' share, which says little of a loosely held atom.", "The carriers' medians are weighted by the heat that each mode carries, and that of the free path needn't be the product of the other two. These medians follow whichever modes still carry the heat, so more scattering can raise them.", "Branches are counted from the lowest at each wavevector.", "The phonons' mesh has 315 wavevectors, and a listed mode's share of the heat is that of all its equivalent wavevectors together. The modes nearest Γ also stand for the longer waves that the mesh misses, so their shares, and those of the lowest frequencies, depend on the mesh. The four-phonon rates are sampled at random, so the lifetime and share of a mode that is scattered mostly that way can be far off.", "Tunnelling between branches is in the conductivity, and is left out of the shares of the heat and of the medians.", "This cell is nearly made up of copies of a smaller one, whose branches it folds together, so tunnelling's share isn't settled. In our test, on structures that a learned potential relaxed and with its forces, practically pure MgO, Si and AlN in cells of 16 to 64 atoms got 11 to 25% less conductivity than in their own cells, and up to 22% of it counted as tunnelling, against under 1%.", "An element's sites are numbered in the order in which the structure lists them.", "The heat capacity and the diffusivity too are the vibrations' alone.", "The supercells' electrons are smeared by 0.2 eV, which weakens any anomaly that comes from the Fermi surface.", "Wavevectors q are in the reciprocal axes of the conventional cell.", "The remaining notes are on the crystal's structure and ground state.", "Without a U, r²SCAN can turn an insulating sulfide or selenide with moments into a metal, as r²SCAN did GaV₄S₈ in our tests, though most such metals had no gap in HSE06 either.", "r²SCAN can give a metal moments that are too large, or that the real one lacks, and can choose the wrong order.", "r²SCAN's large moments on V made several metals' volumes over 5% too large in our tests."], "caution": "Some of these results are doubtful; see the notes after them.", "structure": {"cell": {"a": 5.995, "b": 6.615, "c": 8.816, "alpha": 99.78, "beta": 90.2, "gamma": 90.03}, "sites": [["V", "2i", 0.2323, 0.1001, 0.0758], ["V", "2i", 0.2357, 0.7471, 0.7454], ["V", "2i", 0.243, 0.4126, 0.4284], ["V", "2i", 0.2609, 0.7556, 0.2484], ["S", "2i", 0.0751, 0.0828, 0.8286], ["S", "2i", 0.0854, 0.4253, 0.1718], ["S", "2i", 0.0875, 0.7512, 0.4972], ["S", "2i", 0.4106, 0.7667, 0.9971], ["S", "2i", 0.4183, 0.0933, 0.3239], ["S", "2i", 0.4216, 0.4228, 0.668]], "relaxed_in": "r²SCAN", "starting_structure": "a calculated one from the Open Quantum Materials Database"}, "values": {"conductivity_W_per_m_K": 1.0, "conductivity_by_axis_W_per_m_K": {"a": 0.93, "b": 1.0, "c": 1.1}, "isotopically_pure_conductivity_W_per_m_K": 1.0, "conductivity_in_100_nm_grains_W_per_m_K": 0.89, "conductivity_by_axis_within_one_100_nm_grain_W_per_m_K": {"a": 0.82, "b": 0.9, "c": 0.94}, "frequency_below_which_heat_is_carried_in_100_nm_grains_cm-1": {"50%": 63, "90%": 193}, "percent_of_heat_by_the_lowest_three_branches_in_100_nm_grains": 60, "lattice_thermal_diffusivity_mm2_per_s": 0.47, "isochoric_heat_capacity_MJ_per_m3_K": 2.13, "heat_carriers": {"median_free_path_nm": 9.7, "median_speed_km_per_s": 3.3, "median_lifetime_ps": 2.9, "percent_of_heat_capacity_that_carries_half_the_heat": 0.34}, "frequency_below_which_heat_is_carried_cm-1": {"50%": 55, "90%": 171}, "percent_of_heat_by_frequency_cm-1": {"0 to 25": 7, "25 to 50": 38, "50 to 75": 17, "75 to 100": 11, "100 to 125": 7, "125 to 150": 6, "150 to 175": 4, "175 to 200": 3, "200 to 225": 1, "225 to 250": 1, "over 250": 5}, "percent_of_heat_by_branch": {"1": 14, "2": 39, "3": 15, "4": 4, "5": 3, "6": 3, "7 to 60": 23}, "modes_that_carry_the_most_heat": [{"branch": 2, "at": "q = (0, 0, 1/5)", "equivalent_wavevectors": 2, "frequency_cm-1": 29, "speed_km_per_s": 3.7, "lifetime_ps": 19, "percent_of_heat": 6.2}, {"branch": 2, "at": "q = (1/9, 0, 0)", "equivalent_wavevectors": 2, "frequency_cm-1": 23, "speed_km_per_s": 3.7, "lifetime_ps": 23, "percent_of_heat": 5.5}, {"branch": 2, "at": "q = (0, 1/7, 0)", "equivalent_wavevectors": 2, "frequency_cm-1": 27, "speed_km_per_s": 3.6, "lifetime_ps": 15, "percent_of_heat": 4.2}, {"branch": 1, "at": "q = (0, 0, 1/5)", "equivalent_wavevectors": 2, "frequency_cm-1": 27, "speed_km_per_s": 3.4, "lifetime_ps": 13, "percent_of_heat": 3.4}, {"branch": 3, "at": "q = (0, 1/7, −1/5)", "equivalent_wavevectors": 2, "frequency_cm-1": 56, "speed_km_per_s": 5.4, "lifetime_ps": 5.4, "percent_of_heat": 3.3}, {"branch": 1, "at": "q = (1/9, 1/7, 0)", "equivalent_wavevectors": 2, "frequency_cm-1": 33, "speed_km_per_s": 3.3, "lifetime_ps": 17, "percent_of_heat": 3.3}, {"branch": 2, "at": "q = (0, 1/7, −1/5)", "equivalent_wavevectors": 2, "frequency_cm-1": 36, "speed_km_per_s": 3.5, "lifetime_ps": 9.9, "percent_of_heat": 2.6}, {"branch": 2, "at": "q = (1/9, 1/7, −1/5)", "equivalent_wavevectors": 2, "frequency_cm-1": 40, "speed_km_per_s": 3.4, "lifetime_ps": 13, "percent_of_heat": 2.5}], "heat_capacity_weighted_anharmonic_linewidth_percent_of_frequency": 7.0, "that_linewidth_without_four_phonon_scattering_percent": 4.2, "cubic_forces_at_classical_thermal_displacements_percent_of_harmonic": 18, "four_phonon_percent_of_heat_carrying_phonons_scattering": 27, "tunnelling_percent_of_conductivity": null}, "ground_state": {"method": "r²SCAN", "program": "dft", "energy_above_hull_meV_per_atom": 18, "magnetic_order": "antiferromagnetic", "kind_of_order_is_decided_in_this_method": false}, "notes_on_the_results": {"notes": ["The conductivity would be 58% higher without four-phonon scattering, and unchanged in the relaxation-time approximation. The rise without four-phonon scattering is more than those collisions' share suggests, partly since it rests on modes with little other scattering, which are sampled coarsely.", "Our own correction for the longest sound waves, which phono3py's mesh samples poorly, gives 12% of the conductivity.", "The grains' walls are taken to scatter every phonon. The conductivity in grains includes 0.34 W/(m K) of tunnelling, which was calculated again with the walls' scattering added to the modes' widths. The values by axis within one grain include tunnelling.", "Tunnelling isn't calculated again for the mean values without four-phonon scattering and with one isotope of each element, but is held at 0.34 W/(m K).", "By the fitted force constants, the lowest optical mode at Γ is 80 cm⁻¹, with 72% of its kinetic energy on V (42% on V1 and 29% on V3) and 28% on S; and the lowest mode of the waves that double the cell, at q = (1/2, 1/2, 0), is 46 cm⁻¹, with 77% of its kinetic energy on V (37% on V3 and 32% on V1) and 23% on S. A mode can be low because its atoms are heavy, so these shares needn't show which atom is held most loosely.", "At 300 K its phonons are strongly damped. Heat then also shifts their frequencies, which is left out, and can change the value by a third or more.", "A separate calculation of its harmonic spectrum, by frozen waves, found no imaginary mode at its own wavevectors.", "The remaining notes are on the crystal's structure and ground state.", "The crystal's relaxation began in space group R-3 with 10 atoms in the primitive cell, and didn't keep that symmetry.", "The magnetic order is undecided, since the states that were compared may fill their orbitals differently.", "Against the structure on which the magnetic orders were first compared, the lowest one's relaxation strains the crystal by up to 3.4% and shifts atoms by up to 0.17 Å."]}, "run_times": {"this_property": ["Drawing of randomly displaced supercells: 5 s on 4 vCPUs (Intel Xeon).", "r²SCAN single point, 72 runs (spin-polarised): from 2.2 min (120 atoms, 2×2×2 k-mesh) to 14 min (200 atoms, 12 k-points) on 16 vCPUs (AMD EPYC), summing to 6.6 h.", "r²SCAN single point, 2 runs (200 atoms, 18 k-points, spin-polarised): 7.1 to 7.3 min each on 32 vCPUs (AMD EPYC).", "phono3py and FourPhonon, phonon Boltzmann transport with three-phonon scattering and randomly sampled four-phonon processes, after a fit of force constants to given forces (20 atoms, 315 three-phonon q-points): 15 min on 16 vCPUs (AMD EPYC).", "Together these used 117 vCPU-hours."]}}